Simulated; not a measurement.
{"formula": "HoCuW2O8", "space_group": "P2/c", "property": "band gap", "method": {"name": "HSE06, without phonons or spin–orbit coupling, but for the values that name the coupling", "program": "our DFT code", "known_error": "In our tests on 25 oxides of early transition metals to which it gave 2 to 4 eV, HSE06 missed the measured gap, mostly an edge of absorption, by 0.4 eV on average, and was usually too wide."}, "notes": ["HSE06's band edges were sought on its k-mesh, at points where the ground state's bands lie at or near their edges, and where its own levels pointed to a narrower gap. So a place that symmetry doesn't fix is usually taken from those bands, and is only rough.", "Real 4f levels can lie within the gap, and absorb light below it.", "Coordinates of k are in the reciprocal axes of the conventional cell.", "The remaining notes are on the crystal's structure and ground state.", "Ho is calculated as trivalent, with its 4f electrons held in the core, so their moment and levels are left out. Its PAW file is pslibrary's, regenerated with an added f projector that was set by agreement with VASP.", "r²SCAN binds monovalent Cu in oxides too weakly against divalent Cu and the metal, by about 0.1 eV for each Cu atom in our test against measurement. So it makes Cu₂O unstable against CuO and Cu, though the real one is stable.", "The ground state's values with spin–orbit coupling are our DFT code's without it, plus the changes that VASP finds in r²SCAN, since our DFT code can't add it with our PAW files that hold 4f electrons in the core."], "structure": {"cell": {"a": 4.988, "b": 5.839, "c": 10.834, "beta": 113.55}, "sites": [["Ho", "2e", 0, 0.1925, 0.25], ["Cu", "2f", 0.5, 0.785, 0.25], ["W", "4g", 0.235, 0.3214, 0.9836], ["O", "4g", 0.1482, 0.4175, 0.615], ["O", "4g", 0.2115, 0.1286, 0.1075], ["O", "4g", 0.2716, 0.1312, 0.861], ["O", "4g", 0.3512, 0.3861, 0.4068]], "relaxed_in": "r²SCAN", "starting_structure": "a measured one from the Crystallography Open Database"}, "values": {"band_gap_eV": 2.07, "gap_type": "indirect", "valence_top_at": "zone-boundary point k = (0.5, 0.5, 0)", "conduction_bottom_at": "zone-boundary point k = (0, 0.5, 0)", "least_direct_gap_eV": 2.28, "least_direct_gap_at": "near k = (0.25, 0.5, 0.14)", "band_gap_with_spin_orbit_eV": 2.04, "least_direct_gap_with_spin_orbit_eV": 2.23}, "ground_state": {"method": "r²SCAN", "program": "our DFT code", "energy_above_hull_meV_per_atom": 16, "band_gap_eV": 1.1, "band_gap_with_spin_orbit_eV": 1.07, "magnetic_order_without_4f_moments": "none"}, "notes_on_the_results": {"notes": ["The gap with spin–orbit coupling is HSE06's, less the 0.03 eV that the coupling takes from the gap in VASP's r²SCAN on this structure. That is only an estimate. The least direct gap with it is estimated in the same way. The coupling can't be added in our DFT code, since our PAW files with 4f electrons in the core are only scalar-relativistic."]}, "run_times": {"this_property": ["Our DFT code, HSE06 single point with band energies (24 atoms, 60 k-points, bands at 7 k-points): 6.9 min on 16 vCPUs (AMD EPYC)."]}}